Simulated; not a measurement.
{"formula": "SrMg2RhGa", "space_group": "P4/mmm", "property": "relaxed structure and formation energy", "method": {"name": "r²SCAN", "program": "dft", "known_error": "On alloys and other crystals with few anions or none in our tests, it missed measured formation enthalpies by 0.05 eV per atom and volumes by 1.5% on average. Its competing phases and elements may have used any of our builds. Put on one zero, their energies agreed within 0.13 meV per atom in nine of ten, but about one magnetic run in fifty ended in another state."}, "notes": ["A learned potential took the relaxation's first steps, and DFT finished it. No distortion of lower symmetry was looked for, except any that an order of spins or orbitals brings, so the crystal may be unstable against one.", "The hull is built from a list of measured and predicted phases of these elements, in the same method. Most of those were relaxed by a learned potential and then loosely by DFT, which in a few left the potential's cell as it was.", "In our tests the cohesive energies of 22 transition metals missed by 0.4 eV per atom on average, and a compound carries its elements' errors in proportion.", "The states at the Fermi level are averaged over about 0.1 eV.", "The formation energy is relative to fcc Sr (ferromagnetic in r²SCAN, unlike the real metal; the moments lower that metal by about 8 meV per Sr atom), hcp Mg, fcc Rh and α-Ga.", "Our list of phases has no other structure of this formula, so none was compared."], "caution": "Some of these results are doubtful; see the notes after them.", "values": {"formation_energy_eV_per_atom": -0.403, "energy_above_hull_meV_per_atom": 61, "cohesive_energy_eV_per_atom": 3.1, "band_gap_eV": 0.0, "states_at_fermi_level_per_eV_per_atom": 0.46, "unenhanced_sommerfeld_coefficient_mJ_per_K2_per_mol_of_atoms": 1.07, "density_g_per_cm3": 4.28, "volume_Å3_per_atom": 23.99, "magnetic_order": "ferromagnetic", "kind_of_order_is_decided_in_this_method": true, "net_moment_μB_per_formula_unit": 0.35, "dimensions_of_bonding": 3, "is_polar": false, "nearest_neighbours_Å": {"Rh–Ga": 2.41, "Mg–Rh": 2.49, "Sr–Mg": 3.47}, "neighbours": {"Sr": "8 Mg at 3.47 Å and 4 Ga at 3.52 Å [cuboctahedron]", "Mg": "2 Rh at 2.49 Å (180° apart), 4 Sr at 3.47 Å and 4 Ga at 3.47 Å", "Rh": "2 Ga at 2.41 Å and 4 Mg at 2.49 Å", "Ga": "2 Rh at 2.41 Å (180° apart), 8 Mg at 3.47 Å and 4 Sr at 3.52 Å"}, "shortest_distances_of_other_pairs_Å": {"Mg–Mg": 3.52}, "lowest_mixture_of_other_formulas": [{"formula": "Mg2Rh", "space_group": "I4/mmm", "share_of_atoms": 0.4, "formation_energy_eV_per_atom": -0.429, "structure_is_from": "the Materials Project"}, {"formula": "SrMgGa", "space_group": "P4/nmm", "share_of_atoms": 0.4, "formation_energy_eV_per_atom": -0.382, "structure_is_from": "Alexandria"}, {"formula": "SrRhGa", "space_group": "P4/nmm", "share_of_atoms": 0.2, "formation_energy_eV_per_atom": -0.699, "structure_is_from": "OQMD"}], "energy_above_that_mixture_meV_per_atom": 61}, "structure": {"cell": {"a": 4.985, "c": 4.828}, "sites": [["Sr", "1a", 0, 0, 0], ["Mg", "2e", 0, 0.5, 0.5], ["Rh", "1d", 0.5, 0.5, 0.5], ["Ga", "1c", 0.5, 0.5, 0]], "relaxed_in": "r²SCAN", "before_relaxation": {"source": "a calculated one from the Alexandria database", "space_group": "P4/mmm", "cell": {"a": 5.02, "c": 4.871}, "sites": [["Sr", "1a", 0, 0, 0], ["Mg", "2e", 0, 0.5, 0.5], ["Rh", "1d", 0.5, 0.5, 0.5], ["Ga", "1c", 0.5, 0.5, 0]]}}, "notes_on_the_results": {"notes": ["DFT often gives a metal weak moments that the real one lacks, so this one's may not be real."]}, "run_times": {"relaxation_and_ground_state": ["The learned potential PET-MAD, first guess at the structure, which DFT may not use (5 atoms): 12 s on 4 vCPUs (AMD EPYC).", "r²SCAN single point, 11 runs: from 5 s (5 atoms, 250 k-points, light settings) to 17 s (5 atoms, 686 k-points, spin-polarised) on 4 vCPUs (AMD EPYC), summing to 1.8 min.", "r²SCAN relaxation (5 atoms, 320 k-points, spin-polarised, 4 steps): 15 s on 4 vCPUs (AMD EPYC).", "r²SCAN single point with band energies (5 atoms, 686 k-points, bands at 186 k-points, spin-polarised): 10 s on 16 vCPUs (AMD EPYC).", "Together these used 12 vCPU-minutes."]}}